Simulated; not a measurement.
{"formula": "OsP2", "space_group": "Pnnm", "property": "relaxed structure and ground state", "method": {"name": "RPBE", "program": "dft", "in_general": "The crystal is relaxed with density functional theory in a plane-wave PAW code, using RPBE, a GGA functional, with spin. DFT starts from a learned potential's guess (PET-MAD or PET-OMat) where that lies near the starting structure, and from the starting structure too where the guess goes far. A few collinear magnetic orders are tried wherever a moment survives, and the relaxation keeps the starting symmetry unless such an order lowers it. All this is at 0 K, for perfectly ordered crystals, without zero-point energy, spin–orbit coupling, a Hubbard U or long-range dispersion forces."}, "values": {"volume_Å3_per_atom": 15.13, "density_g_per_cm3": 9.22, "formation_energy_eV_per_atom": -0.484, "band_gap_eV": 0.76, "least_direct_gap_eV": 1.04, "magnetic_order": "none"}, "structure": {"cell": {"a": 5.147, "b": 5.956, "c": 2.962}, "sites": [["Os", "2a", 0, 0, 0], ["P", "4g", 0.1628, 0.3721, 0]], "relaxed_in": "RPBE", "starting_structure": "a measured one from the Crystallography Open Database", "before_relaxation": {"space_group": "Pnnm", "cell": {"a": 5.101, "b": 5.902, "c": 2.918}, "sites": [["Os", "2a", 0, 0, 0], ["P", "4g", 0.1634, 0.3723, 0]]}}, "measured": ["Measured at an unlisted temperature: a = 5.101 Å, b = 5.902 Å and c = 2.918 Å (Acta Chemica Scandinavica A 31, 253, 1977; COD 9009916). The relaxed volume is 3.4% larger. In the measured cell, the relaxed fractional coordinates put every atom within 0.01 Å of its measured place."], "notes_on_the_results": {"notes": ["Relaxed OsP₂: space group Pnnm, 6 atoms in the primitive cell, 15.13 Å³ per atom, 9.22 g/cm³", "Neighbours: Os has 6 P (2 at 2.37 and 4 at 2.41 Å) and 2 Os at 2.96 Å [OsP₆ octahedron, angles 76 to 104°]. P has 1 P at 2.26 Å and 3 Os (1 at 2.37 and 2 at 2.41 Å).", "Formation energy: −0.484 eV per atom, from hcp Os (space group P6_3/mmc) and black P (space group Cmce; measured enthalpies start from red P or else from white P, which lies higher).", "Magnetism: no moments survive from a start with parallel spins.", "Band gap (RPBE): 0.76 eV, indirect, from a point near k = (0, 0.37, 0.19) to a point near k = (0, 0, 0.15). The least direct gap is 1.04 eV, at a point near k = (0, 0, 0.06). Here k is in the reciprocal axes of the conventional cell."]}, "run_times": {"this_calculation": ["The learned potential PET-MAD, first guess at the structure, which DFT may not use (6 atoms): 11 s on 4 vCPUs (AMD EPYC).", "RPBE single point, 3 runs (6 atoms): from 5 s (480 k-points) to 7 s (400 k-points) on 4 vCPUs (Intel Xeon), summing to 18 s.", "RPBE relaxation (6 atoms, 216 k-points, 7 steps): 9 s on 4 vCPUs (Intel Xeon).", "RPBE single point with band energies, 4 runs (6 atoms, 270 k-points): from 5 s (bands at 7 k-points) to 10 s (bands at 248 k-points) on 4 vCPUs (Intel Xeon), summing to 27 s.", "Together these used 4.3 vCPU-minutes."]}}